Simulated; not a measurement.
{"formula": "Mg2NbRh5B2", "space_group": "P4/mbm", "property": "relaxed structure and formation energy", "method": {"name": "r²SCAN", "program": "dft", "known_error": "On alloys and other crystals with few anions or none in our tests, it missed measured formation enthalpies by 0.05 eV per atom and volumes by 1.5% on average. Its competing phases and elements may have used any of our builds. Put on one zero, their energies agreed within 0.13 meV per atom in nine of ten, but about one magnetic run in fifty ended in another state."}, "notes": ["A learned potential took the relaxation's first steps, and DFT finished it. No distortion of lower symmetry was looked for, except any that an order of spins or orbitals brings, so the crystal may be unstable against one.", "The hull is built from a list of measured and predicted phases of these elements, in the same method. Most of those were relaxed by a learned potential and then loosely by DFT, which in a few left the potential's cell as it was.", "In our tests the cohesive energies of 22 transition metals missed by 0.4 eV per atom on average, and a compound carries its elements' errors in proportion.", "The states at the Fermi level are averaged over about 0.1 eV.", "A label such as Rh1 counts that element's sites, in the structure's order.", "Our list of phases has no other structure of this formula, so none was compared."], "caution": "Some of these results are doubtful; see the notes after them.", "structure": {"cell": {"a": 9.485, "c": 2.962}, "sites": [["Mg", "4g", 0.1766, 0.6766, 0], ["Nb", "2a", 0, 0, 0], ["Rh", "2c", 0, 0.5, 0.5], ["Rh", "8j", 0.0716, 0.2196, 0.5], ["B", "4g", 0.379, 0.879, 0]], "relaxed_in": "r²SCAN", "before_relaxation": {"source": "a calculated one from the Alexandria database", "space_group": "P4/mbm", "cell": {"a": 9.632, "c": 2.951}, "sites": [["Mg", "4g", 0.1768, 0.6768, 0], ["Nb", "2a", 0, 0, 0], ["Rh", "2c", 0, 0.5, 0.5], ["Rh", "8j", 0.0716, 0.2206, 0.5], ["B", "4g", 0.3794, 0.8794, 0]]}}, "values": {"formation_energy_eV_per_atom": -0.571, "energy_above_hull_meV_per_atom": 49, "cohesive_energy_eV_per_atom": 5.51, "band_gap_eV": 0.0, "states_at_fermi_level_per_eV_per_atom": 0.35, "unenhanced_sommerfeld_coefficient_mJ_per_K2_per_mol_of_atoms": 0.82, "density_g_per_cm3": 8.44, "volume_Å3_per_atom": 13.33, "magnetic_order": "none", "list_of_orders": [{"order": "parallel spins", "energy_meV_per_magnetic_atom": -2.9}, {"order": "no moments", "energy_meV_per_magnetic_atom": 0}], "dimensions_of_bonding": 3, "is_polar": false, "nearest_neighbours_Å": {"Rh–B": 2.17, "Nb–Rh": 2.64, "Mg–B": 2.71}, "neighbours": {"Mg": "3 B (1 at 2.71 and 2 at 2.87 Å), 10 Rh (2 at 2.79, 4 at 2.84 and 4 at 2.95 Å) and 2 Mg at 2.96 Å", "Nb": "8 Rh at 2.64 Å and 2 Nb at 2.96 Å", "Rh1": "4 B at 2.20 Å, 6 Rh (4 at 2.74 and 2 at 2.96 Å) and 4 Mg at 2.79 Å", "Rh2": "2 B at 2.17 Å (86° apart), 2 Nb at 2.64 Å, 6 Rh at 2.74 to 3.10 Å and 4 Mg (2 at 2.84 and 2 at 2.95 Å)", "B": "6 Rh (4 at 2.17 and 2 at 2.20 Å) and 3 Mg (1 at 2.71 and 2 at 2.87 Å)"}, "shortest_distances_of_other_pairs_Å": {"Mg–Nb": 3.5}, "lowest_mixture_of_other_formulas": [{"formula": "Mg3Rh5B2", "space_group": "P4/mbm", "share_of_atoms": 0.429, "formation_energy_eV_per_atom": -0.598, "structure_is_from": "the Materials Project"}, {"formula": "Mg5Rh8B4", "space_group": "Cmmm", "share_of_atoms": 0.243, "formation_energy_eV_per_atom": -0.604, "structure_is_by_analogy": true}, {"formula": "NbRh3", "space_group": "P6_3/mmc", "share_of_atoms": 0.229, "formation_energy_eV_per_atom": -0.582, "structure_is_from": "the Materials Project"}, {"formula": "Nb3B4", "space_group": "Immm", "share_of_atoms": 0.1, "formation_energy_eV_per_atom": -0.837, "structure_is_from": "the Materials Project"}], "energy_above_that_mixture_meV_per_atom": 49}, "notes_on_the_results": {"notes": ["The formation energy is relative to hcp Mg, bcc Nb, fcc Rh and α-rhombohedral B.", "This is the lowest state found from seven collinear starts. The list's distances and energies, per Nb, are from rougher runs with fewer k-points, on the structure relaxed from parallel spins. The differences below zero are too small for those runs to tell, and the lowest had no final run."]}, "run_times": {"relaxation_and_ground_state": ["The learned potential PET-MAD, first guess at the structure, which DFT may not use (20 atoms): 13 s on 4 vCPUs (AMD EPYC).", "r²SCAN single point, 7 runs (20 atoms): from 10 s (144 k-points, light settings) to 38 s (126 k-points, spin-polarised, light settings) on 4 vCPUs, summing to 2.6 min.", "r²SCAN single point, 5 runs: from 10 s (20 atoms, 126 k-points, spin-polarised, light settings) to 46 s (40 atoms, 64 k-points, spin-polarised, light settings) on 16 vCPUs (Intel Xeon), summing to 2.5 min.", "r²SCAN relaxation (20 atoms, 144 k-points, 5 steps): 18 s on 16 vCPUs (Intel Xeon).", "r²SCAN single point with band energies (20 atoms, 162 k-points, bands at 114 k-points): 13 s on 16 vCPUs (AMD EPYC).", "Together these used 59 vCPU-minutes."]}}